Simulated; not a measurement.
{"formula": "ScPt2Si", "space_group": "Cmcm", "property": "surface energy and work function", "of": {"face": "(0 0 1)", "terminations": ["Pt, with Pt at 0.67 Å beneath it as cut", "ScSi, with Pt at 1.41 Å beneath it as cut"]}, "method": {"name": "r²SCAN on a slab", "program": "dft", "known_error": "In our r²SCAN tests, work functions were 0.2 eV too low on average and up to 0.7 (37 faces of 16 crystals), and five elements' mean surface energies within 21% of measurement; compounds' are untested."}, "notes": ["The surface stress is rough: in our test on one face of a metal, it went from 0.8 to 1.9 N/m with the mesh and the thickness.", "The cut breaks 22.0 Sc–Pt (2.92 to 2.97 Å), 16.5 Pt–Si (2.43 to 2.50 Å), 5.5 Pt–Pt (2.82 Å) and 5.5 Sc–Sc (3.62 Å) bonds per nm², for the two new faces together.", "The slab's two sides differ, so its energy and stress are their means, and any pair of numbers is in the order of the terminations.", "The slab is bare and stoichiometric. A learned potential (PET-OMat) chose its cut and starting positions, from which r²SCAN relaxed it, with its middle held. A reconstruction may have been missed, and no other thickness was tried.", "The values leave out spin–orbit coupling."], "values": {"mean_surface_energy_J_per_m2": 2.17, "work_function_eV": [4.64, 4.01], "mean_tensile_surface_stress_averaged_over_directions_N_per_m": 0.5, "outer_atoms_move_out_from_slab_middle_A": [{"Pt": -0.24}, {"Sc": -0.2, "Si": 0.02}]}, "structure": {"cell": {"a": 3.705, "b": 9.834, "c": 6.971}, "sites": [["Sc", "4c", 0, 0.049, 0.25], ["Pt", "8f", 0, 0.361, 0.0481], ["Si", "4c", 0, 0.7677, 0.25]], "relaxed_in": "r²SCAN", "starting_structure": "a calculated one from the Materials Project", "slab": {"atoms": 16, "thickness_A": 13.9, "surface_cell": {"a": 3.7, "b": 5.25, "gamma": 69.4}}}, "ground_state": {"method": "r²SCAN", "program": "dft", "energy_above_hull_meV_per_atom": 0, "magnetic_order": "none"}, "notes_on_the_results": {"notes": ["Another cut of this face gives 2.18 J/m²."]}, "run_times": {"this_property": ["The learned potential PET-OMat, first guess at the structure, which DFT may not use (8 atoms): 8 s on 4 vCPUs (AMD EPYC).", "The learned potential PET-OMat, screening and relaxations of candidate slabs, 3 runs (at most 112 atoms): from 31 s (1 face) to 4.0 min (13 faces) on 16 vCPUs, summing to 5.1 min.", "r²SCAN relaxation in a fixed cell, 4 runs (cell with vacuum): from 36 s (16 atoms, 100 k-points, 5 steps) to 86 s (32 atoms, 35 k-points, 6 steps) on 16 vCPUs (AMD EPYC), summing to 4.1 min.", "r²SCAN single point, 8 runs: from 14 s (8 atoms, 2,250 k-points) to 1.8 min (32 atoms, 88 k-points, cell with vacuum) on 16 vCPUs (AMD EPYC), summing to 5.7 min.", "Together these used 4.0 vCPU-hours.", "These runs were for 4 cuts of its faces together."]}}